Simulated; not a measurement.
{"formula": "Sr3TeSe2", "space_group": "Immm", "property": "band gap", "method": {"name": "HSE06, without phonons or spin–orbit coupling, but for the values that name the coupling", "program": "dft", "known_error": "In our tests on 150 semiconductors to which it gave 1 to 4 eV, HSE06 missed the measured gap by 0.3 eV on average, and was up to about 1 eV too narrow in ionic ones."}, "notes": ["The change that spin–orbit coupling makes to the gap is from HSE06 made self-consistent with it.", "In our tests on 16 gaps under 4 eV, HSE06 with the coupling was 0.2 eV narrower than measured on average, and it can be 1 eV narrower in an ionic crystal.", "Coordinates of k are in the reciprocal axes of the conventional cell."], "caution": "The crystal's structure or ground state is in some doubt; see the notes after the results.", "values": {"band_gap_eV": 2.67, "gap_type": "indirect", "valence_top_at": "Γ", "conduction_bottom_at": "zone-boundary point k = (0.5, 0, 0.5)", "least_direct_gap_eV": 3.11, "least_direct_gap_at": "zone-boundary point k = (0, 0, 1)", "band_gap_with_spin_orbit_eV": 2.49, "least_direct_gap_with_spin_orbit_eV": 2.94}, "structure": {"cell": {"a": 4.504, "b": 6.409, "c": 13.557}, "sites": [["Sr", "2a", 0, 0, 0], ["Sr", "4i", 0, 0, 0.3231], ["Te", "2d", 0.5, 0, 0.5], ["Se", "4j", 0.5, 0, 0.1651]], "relaxed_in": "r²SCAN+rVV10", "starting_structure": "a calculated one from the Alexandria database"}, "ground_state": {"method": "r²SCAN+rVV10", "program": "dft", "energy_above_hull_meV_per_atom": 22, "band_gap_eV": 2.25, "band_gap_with_spin_orbit_eV": 2.09, "magnetic_order": "none"}, "notes_on_the_results": {"notes": ["The remaining notes are on the crystal's structure and ground state.", "Another structure of this formula, one from OQMD in space group P-3m1, lies 7 meV per atom below the crystal."]}, "run_times": {"this_property": ["HSE06 single point with band energies, 3 runs (6 atoms): from 8 s (32 k-points, bands at 1 k-point) to 9 s (48 k-points, bands at 1 k-point) on 16 vCPUs (AMD EPYC), summing to 26 s.", "HSE06+SOC single point with band energies (6 atoms, 32 k-points, bands at 1 k-point): 37 s on 16 vCPUs (AMD EPYC).", "Together these used 17 vCPU-minutes."]}}